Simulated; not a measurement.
{"series": "Responses to fields and strains: Hf0.5Zr0.5O2 with 3 X on cation sites, in a cell of 32 formula units, stress-free", "what_changes": "the element X", "about": "These values are gathered from the members' own records, and the series may have further members that aren't given here. A pair of members is compared in the methods that have both. The methods disagree on it if two put it in opposite orders, each by more than any stated margin, and it's otherwise too close to tell if one is within that margin. Signs are counted likewise. A percentage is null where the mean size is within the margin. Agreement between methods doesn't show that they're right.", "quantities": [{"quantity": "the polar phase's mean static permittivity", "methods_and_checks": ["DFT, for one domain at 0 K, from structures that the learned potential PET-MAD proposed. Each functional has its own relaxations. Against measurements, the static permittivity of stress-free cells in r²SCAN+rVV10 had errors of −31 to +145% (8 values) in HfO2 and its alloys and −11 to +27% (6 values) in ZrO2 and its alloys."], "members": [{"member": "Si", "r²SCAN+rVV10": 30.9, "PBEsol": 29.3, "LDA": 25.6}, {"member": "Ge", "note": "In HSE06 the polar cell lies 26% of the way from the pure phase to the tetragonal phase, so its piezoelectric constants can be far from an undistorted one's.", "r²SCAN+rVV10": 26.3, "r²SCAN": 28.2, "PBEsol": 27.1, "LDA": 25.0, "HSE06": 27.9}, {"member": "Ce", "r²SCAN+rVV10": 24.9, "r²SCAN": 25.7, "PBEsol": 26.4, "LDA": 25.0, "HSE06": 24.7}, {"member": "Ti", "r²SCAN+rVV10": 27.0, "r²SCAN": 27.3, "PBEsol": 28.7, "LDA": 26.1, "HSE06": 26.1}], "agreement": {"margin": 0.3, "all methods": {"on_each_member's_sign": {"agree": 4, "disagree": 0}, "on_each_pair's_order": {"agree": 3, "disagree": 2, "too_close_to_tell": 1}}, "PBEsol against r²SCAN+rVV10": {"on_each_member's_sign": {"agree": 4, "disagree": 0}, "on_each_pair's_order": {"agree": 6, "disagree": 0}, "mean_difference": 0.6, "mean_absolute_difference_as_percent_of_the_mean_size": 5.1, "mean_absolute_difference_in_changes_between_members_as_percent_of_their_mean_size": 56.7}, "LDA against r²SCAN+rVV10": {"on_each_member's_sign": {"agree": 4, "disagree": 0}, "on_each_pair's_order": {"agree": 4, "disagree": 1, "too_close_to_tell": 1}, "mean_difference": -1.85, "mean_absolute_difference_as_percent_of_the_mean_size": 7.0, "mean_absolute_difference_in_changes_between_members_as_percent_of_their_mean_size": 88.8}, "r²SCAN against r²SCAN+rVV10": {"on_each_member's_sign": {"agree": 3, "disagree": 0}, "on_each_pair's_order": {"agree": 2, "disagree": 1}, "mean_difference": 1.0, "mean_absolute_difference_as_percent_of_the_mean_size": 3.8, "mean_absolute_difference_in_changes_between_members_as_percent_of_their_mean_size": 76.2}, "HSE06 against r²SCAN+rVV10": {"on_each_member's_sign": {"agree": 3, "disagree": 0}, "on_each_pair's_order": {"agree": 2, "disagree": 1}, "mean_difference": 0.167, "mean_absolute_difference_as_percent_of_the_mean_size": 3.5, "mean_absolute_difference_in_changes_between_members_as_percent_of_their_mean_size": 119.0}}}, {"quantity": "the polar phase's e33, in C/m²", "methods_and_checks": ["DFT, for one domain at 0 K, from structures that the learned potential PET-MAD proposed. Each functional has its own relaxations. Signs are for an axis along the polarisation, as counted from the fluorite structure. This quantity wasn't checked against measurements in HfO2 or ZrO2."], "members": [{"member": "Si", "r²SCAN+rVV10": -3.33, "PBEsol": -2.7, "LDA": -1.87}, {"member": "Ge", "note": "In HSE06 the polar cell lies 26% of the way from the pure phase to the tetragonal phase, so its piezoelectric constants can be far from an undistorted one's.", "r²SCAN+rVV10": -1.96, "r²SCAN": -2.18, "PBEsol": -1.76, "LDA": -1.82, "HSE06": -2.51}, {"member": "Ce", "r²SCAN+rVV10": -1.65, "r²SCAN": -1.46, "PBEsol": -1.53, "LDA": -1.71, "HSE06": -1.43}, {"member": "Ti", "r²SCAN+rVV10": -2.42, "r²SCAN": -1.95, "PBEsol": -2.31, "LDA": -2.13, "HSE06": -1.73}], "agreement": {"margin": 0.015, "all methods": {"on_each_member's_sign": {"agree": 4, "disagree": 0}, "on_each_pair's_order": {"agree": 4, "disagree": 2}}, "PBEsol against r²SCAN+rVV10": {"on_each_member's_sign": {"agree": 4, "disagree": 0}, "on_each_pair's_order": {"agree": 6, "disagree": 0}, "mean_difference": 0.265, "mean_absolute_difference_as_percent_of_the_mean_size": 11.3, "mean_absolute_difference_in_changes_between_members_as_percent_of_their_mean_size": 29.8}, "LDA against r²SCAN+rVV10": {"on_each_member's_sign": {"agree": 4, "disagree": 0}, "on_each_pair's_order": {"agree": 5, "disagree": 1}, "mean_difference": 0.457, "mean_absolute_difference_as_percent_of_the_mean_size": 20.8, "mean_absolute_difference_in_changes_between_members_as_percent_of_their_mean_size": 85.6}, "r²SCAN against r²SCAN+rVV10": {"on_each_member's_sign": {"agree": 3, "disagree": 0}, "on_each_pair's_order": {"agree": 2, "disagree": 1}, "mean_difference": 0.147, "mean_absolute_difference_as_percent_of_the_mean_size": 14.6, "mean_absolute_difference_in_changes_between_members_as_percent_of_their_mean_size": 89.6}, "HSE06 against r²SCAN+rVV10": {"on_each_member's_sign": {"agree": 3, "disagree": 0}, "on_each_pair's_order": {"agree": 2, "disagree": 1}, "mean_difference": 0.12, "mean_absolute_difference_as_percent_of_the_mean_size": 24.2, "mean_absolute_difference_in_changes_between_members_as_percent_of_their_mean_size": 161.0}}}, {"quantity": "the polar phase's d33 with its plane clamped, in pm/V", "methods_and_checks": ["DFT, for one domain at 0 K, from structures that the learned potential PET-MAD proposed. Each functional has its own relaxations. Signs are for an axis along the polarisation, as counted from the fluorite structure. This quantity wasn't checked against measurements in HfO2 or ZrO2."], "members": [{"member": "Si", "note": "Its own record lists a doubt. The polar phase's softest strain has a modulus of 40 GPa in r²SCAN+rVV10, 31 GPa in PBEsol and 66 GPa in LDA, so the constants d that involve it are uncertain.", "r²SCAN+rVV10": -11.51, "PBEsol": -12.16, "LDA": -4.91}, {"member": "Ge", "note": "In HSE06 the polar cell lies 26% of the way from the pure phase to the tetragonal phase, so its piezoelectric constants can be far from an undistorted one's. The polar phase's softest strain has a modulus of 49 GPa in r²SCAN+rVV10, 31 GPa in r²SCAN, 50 GPa in PBEsol, 67 GPa in LDA and 18 GPa in HSE06, so the constants d that involve it are uncertain.", "r²SCAN+rVV10": -5.09, "r²SCAN": -6.2, "PBEsol": -4.64, "LDA": -4.56, "HSE06": -8.35}, {"member": "Ce", "r²SCAN+rVV10": -4.42, "r²SCAN": -3.88, "PBEsol": -4.22, "LDA": -4.56, "HSE06": -3.63}, {"member": "Ti", "r²SCAN+rVV10": -6.8, "r²SCAN": -5.28, "PBEsol": -6.77, "LDA": -5.83, "HSE06": -4.5}], "agreement": {"margin": 0.05, "all methods": {"on_each_member's_sign": {"agree": 4, "disagree": 0}, "on_each_pair's_order": {"agree": 3, "disagree": 2, "too_close_to_tell": 1}}, "PBEsol against r²SCAN+rVV10": {"on_each_member's_sign": {"agree": 4, "disagree": 0}, "on_each_pair's_order": {"agree": 6, "disagree": 0}, "mean_difference": 0.0075, "mean_absolute_difference_as_percent_of_the_mean_size": 4.8, "mean_absolute_difference_in_changes_between_members_as_percent_of_their_mean_size": 15.1}, "LDA against r²SCAN+rVV10": {"on_each_member's_sign": {"agree": 4, "disagree": 0}, "on_each_pair's_order": {"agree": 4, "disagree": 1, "too_close_to_tell": 1}, "mean_difference": 1.99, "mean_absolute_difference_as_percent_of_the_mean_size": 29.6, "mean_absolute_difference_in_changes_between_members_as_percent_of_their_mean_size": 89.9}, "r²SCAN against r²SCAN+rVV10": {"on_each_member's_sign": {"agree": 3, "disagree": 0}, "on_each_pair's_order": {"agree": 2, "disagree": 1}, "mean_difference": 0.317, "mean_absolute_difference_as_percent_of_the_mean_size": 19.4, "mean_absolute_difference_in_changes_between_members_as_percent_of_their_mean_size": 110.5}, "HSE06 against r²SCAN+rVV10": {"on_each_member's_sign": {"agree": 3, "disagree": 0}, "on_each_pair's_order": {"agree": 2, "disagree": 1}, "mean_difference": -0.0567, "mean_absolute_difference_as_percent_of_the_mean_size": 38.9, "mean_absolute_difference_in_changes_between_members_as_percent_of_their_mean_size": 233.6}}}, {"quantity": "the tetragonal phase's mean static permittivity", "methods_and_checks": ["DFT, for one domain at 0 K, from structures that the learned potential PET-MAD proposed. Each functional has its own relaxations. Against measurements, the static permittivity of stress-free cells in r²SCAN+rVV10 had errors of −31 to +145% (8 values) in HfO2 and its alloys and −11 to +27% (6 values) in ZrO2 and its alloys."], "members": [{"member": "Si", "note": "In every method the tetragonal cell has distorted with the cell's own period, and only 48 to 72% of the Hf and Zr that could have eight bonds keep them. That can halve its permittivity. In r²SCAN+rVV10 the tetragonal cell would deform if it were wholly free, so its permittivity is only that of a held cell. The other methods weren't tested for that.", "PBEsol": 50.6, "LDA": 38.3, "HSE06": 37.8}, {"member": "Ge", "note": "In r²SCAN+rVV10, r²SCAN and HSE06 the tetragonal cell has distorted with the cell's own period, and only 66 to 72% of the Hf and Zr that could have eight bonds keep them. That can halve its permittivity. The other methods are in a less distorted form.", "r²SCAN+rVV10": 43.6, "r²SCAN": 38.0, "PBEsol": 49.5, "LDA": 30.8, "HSE06": 35.7}, {"member": "Ce", "r²SCAN+rVV10": 53.7, "r²SCAN": 69.6, "PBEsol": 54.9, "LDA": 41.3, "HSE06": 59.3}, {"member": "Ti", "note": "In r²SCAN+rVV10, r²SCAN, PBEsol and HSE06 the tetragonal cell has distorted with the cell's own period, and only 52 to 72% of the Hf and Zr that could have eight bonds keep them. That can halve its permittivity.", "r²SCAN+rVV10": 44.8, "r²SCAN": 42.1, "PBEsol": 36.3, "LDA": 46.6, "HSE06": 52.7}]}, {"quantity": "the monoclinic phase's mean static permittivity", "methods_and_checks": ["DFT, for one domain at 0 K, from structures that the learned potential PET-MAD proposed. Each functional has its own relaxations. Against measurements, the static permittivity of stress-free cells in r²SCAN+rVV10 had errors of −31 to +145% (8 values) in HfO2 and its alloys and −11 to +27% (6 values) in ZrO2 and its alloys."], "members": [{"member": "Si", "note": "In every method the monoclinic cell lies 33 to 39% of the way from the pure phase to the tetragonal phase, so its permittivity can be far from an undistorted one's.", "r²SCAN+rVV10": 19.1, "r²SCAN": 19.4, "PBEsol": 19.8, "LDA": 18.8, "HSE06": 18.8}, {"member": "Ge", "r²SCAN+rVV10": 18.8, "r²SCAN": 19.2, "PBEsol": 19.4, "LDA": 18.4, "HSE06": 18.4}, {"member": "Ce", "r²SCAN+rVV10": 19.9, "r²SCAN": 20.3, "PBEsol": 20.8, "LDA": 19.8, "HSE06": 19.4}, {"member": "Ti", "r²SCAN+rVV10": 20.2, "r²SCAN": 20.5, "PBEsol": 21.0, "LDA": 20.0, "HSE06": 20.1}], "agreement": {"margin": 0.2, "all methods": {"on_each_member's_sign": {"agree": 4, "disagree": 0}, "on_each_pair's_order": {"agree": 4, "disagree": 0, "too_close_to_tell": 2}}, "r²SCAN against r²SCAN+rVV10": {"on_each_member's_sign": {"agree": 4, "disagree": 0}, "on_each_pair's_order": {"agree": 4, "disagree": 0, "too_close_to_tell": 2}, "mean_difference": 0.35, "mean_absolute_difference_as_percent_of_the_mean_size": 1.8, "mean_absolute_difference_in_changes_between_members_as_percent_of_their_mean_size": 8.0}, "PBEsol against r²SCAN+rVV10": {"on_each_member's_sign": {"agree": 4, "disagree": 0}, "on_each_pair's_order": {"agree": 5, "disagree": 0, "too_close_to_tell": 1}, "mean_difference": 0.75, "mean_absolute_difference_as_percent_of_the_mean_size": 3.8, "mean_absolute_difference_in_changes_between_members_as_percent_of_their_mean_size": 20.0}, "LDA against r²SCAN+rVV10": {"on_each_member's_sign": {"agree": 4, "disagree": 0}, "on_each_pair's_order": {"agree": 5, "disagree": 0, "too_close_to_tell": 1}, "mean_difference": -0.25, "mean_absolute_difference_as_percent_of_the_mean_size": 1.3, "mean_absolute_difference_in_changes_between_members_as_percent_of_their_mean_size": 20.0}, "HSE06 against r²SCAN+rVV10": {"on_each_member's_sign": {"agree": 4, "disagree": 0}, "on_each_pair's_order": {"agree": 6, "disagree": 0}, "mean_difference": -0.325, "mean_absolute_difference_as_percent_of_the_mean_size": 1.7, "mean_absolute_difference_in_changes_between_members_as_percent_of_their_mean_size": 26.0}}}]}